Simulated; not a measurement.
{"formula": "(Cl2)(AsF6)", "space_group": "C2/m", "property": "spin–orbit splittings at the band edges", "method": {"name": "r²SCAN with spin–orbit coupling", "program": "dft", "known_error": "In our tests on 11 semiconductors with no atom heavier than tellurium, r²SCAN's split-off energies were typically 5% under the measured ones (in Carrier and Wei, arXiv:cond-mat/0403409), while its gaps are usually too narrow, and its spin splittings have had only one test against measurement (Sakano et al., arXiv:1205.3005)."}, "notes": ["The bands, and so the gap, were made self-consistent with spin–orbit coupling, with no atom moved.", "The crystal has an inversion, which with time reversal keeps every level twofold, so no band's spins are split.", "Coordinates of k are in the reciprocal axes of the conventional cell."], "caution": "The crystal's structure or ground state is in some doubt; see the notes after the results.", "structure": {"cell": {"a": 10.859, "b": 9.437, "c": 5.411, "beta": 103.29}, "sites": [["As", "4i", 0.192, 0, 0.3944], ["Cl", "8j", 0.0773, 0.3589, 0.9413], ["F", "4i", 0.0346, 0, 0.2497], ["F", "4i", 0.3557, 0, 0.5231], ["F", "8j", 0.173, 0.1329, 0.5988], ["F", "8j", 0.2195, 0.1276, 0.1713]], "relaxed_in": "r²SCAN+rVV10", "starting_structure": "a guess, made by putting other elements into another crystal's structure, and relaxing or resizing it with learned potentials"}, "values": {"r²SCAN_gap_without_the_coupling_eV": 0.6, "r²SCAN_gap_with_the_coupling_eV": 0.6, "valence_top_at": "zone-boundary point k = (0, 0, 0.5)", "conduction_bottom_at": "near k = (0, 0.8, 0)", "valence_spin_splitting_meV": 0, "valence_spin_splitting_coefficient_α_eV_Å": 0, "conduction_spin_splitting_meV": 0, "conduction_spin_splitting_coefficient_α_eV_Å": 0}, "ground_state": {"method": "r²SCAN+rVV10", "program": "dft", "energy_above_hull_meV_per_atom": 9, "magnetic_order": "none"}, "notes_on_the_results": {"notes": ["Without the coupling, neither edge is a threefold level that lies clear of the other bands, so no split-off energy is given.", "The remaining notes are on the crystal's structure and ground state.", "In our tests on crystals of molecules, so narrow a gap in r²SCAN+rVV10 was typically 25 to 40% narrower than HSE06's, which may itself be too narrow."]}, "run_times": {"this_property": ["r²SCAN single point (18 atoms, 40 k-points): 13 s on 4 vCPUs (Intel Xeon).", "r²SCAN single point (18 atoms, 144 k-points): 9 s on 16 vCPUs (AMD EPYC).", "r²SCAN single point with band energies, 2 runs (18 atoms, 90 k-points): 16 s (bands at 151 k-points) and 20 s (bands at 47 k-points) on 16 vCPUs (Intel Xeon).", "r²SCAN+SOC single point with band energies (18 atoms, 60 k-points, with a search for the band edges over many further k-points): 42 s on 16 vCPUs (Intel Xeon).", "Together these used 24 vCPU-minutes."]}}